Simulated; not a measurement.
{"formula": "CuCrO2", "space_group": "R-3m", "property": "the optical frequencies, with the atoms that move in each", "method": {"name": "lattice dynamics at Γ, starting from the crystal as relaxed in r²SCAN0", "program": "our DFT code", "run_in": "r²SCAN0", "as_run": ["Our DFT code calculated the vibrations at Γ from displacements in r²SCAN0, for the relaxed crystal, in its magnetic order and averaged over that order's domains. The force constants come from a coarser k-mesh than usual, on which soft polar vibrations come out too soft."], "in_general": "The harmonic frequencies at the zone centre of the primitive cell are calculated in the ground state's own method and magnetic order, for a metal or an insulator. They leave out the longitudinal shift, anharmonicity and the rest of the zone, so they can't show that a crystal is stable. Against 15 or more crystals' measurements, r²SCAN's and HSE06's highest frequency was typically 2 or 3% off, more if soft. Our DFT code gives the force constants, or VASP the forces on displaced atoms, from which our own scripts take them. The scripts impose the crystal's symmetry and the acoustic sum rule, and find the modes."}, "values": {"lowest_optical_vibration_at_Γ_in_cm⁻¹": 144, "highest_vibration_at_Γ_without_the_longitudinal_shift_in_cm⁻¹": 742}, "structure": {"cell": {"a": 2.966, "c": 16.996}, "sites": [["Cu", "3a", 0, 0, 0], ["Cr", "3b", 0, 0, 0.5], ["O", "6c", 0, 0, 0.108]], "relaxed_in": "r²SCAN0", "starting_structure": "a measured one from the Crystallography Open Database"}, "notes_on_the_results": {"notes": ["Our DFT code calculated the vibrations at Γ from displacements in r²SCAN0, for the relaxed crystal, in its magnetic order and averaged over that order's domains. The force constants come from a coarser k-mesh than usual, on which soft polar vibrations come out too soft.", "Optical vibrations at Γ in cm⁻¹, each with the element that has the largest share of its kinetic energy: 144 (×2, 57% Cu), 392 (51% Cr), 473 (×2, 100% O), 514 (×2, 67% O), 715 (78% O), 742 (100% O). In a polar crystal these are the transverse frequencies.", "Each element's frequency in cm⁻¹, if one of its atoms moved in every primitive cell, all in step, with the other atoms held, as a root mean square over sites and directions: Cu 220, Cr 333 and O 541. That leaves out the forces between an atom and its own copies, the nearest 3.0 Å away, so an atom that moved alone could be far faster. The root mean square of all the frequencies at Γ, with the three acoustic ones as zero, is 431 cm⁻¹."]}, "run_times": {"this_calculation": ["Our DFT code, r²SCAN0 finite-difference Γ-point phonons with their ground state (16 atoms, 24 k-points, spin-polarised): 62 min on 16 vCPUs (Intel Xeon)."]}}